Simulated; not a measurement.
{"formula": "YPdAuSi2", "space_group": "I-4m2", "property": "electric field gradients and quadrupole couplings", "method": {"name": "r²SCAN", "program": "our DFT code", "known_error": "These runs use's own PAW data, which differ from the ground state's."}, "notes": ["The gradients are for atoms at rest. Vzz is the tensor's principal value of largest size. A coupling is the size of eQVzz/h, for the isotope's tabulated quadrupole moment Q (Stone, IAEA, INDC(NDS)-0833, 2021).", "Spin–orbit coupling is left out, which can move the gradients at and beside Au. In our tests it moved some heavy elements' by next to nothing, and Bi's in Bi₂Se₃ by over half."], "caution": "Some of these results are doubtful; see the notes after them.", "values": {"sites": {"Y": {"Vzz_1e21_V_per_m2": 0.53, "asymmetry": 0.0}, "Pd": {"Vzz_1e21_V_per_m2": -0.75, "asymmetry": 0.0, "isotope": "105Pd", "quadrupole_coupling_size_MHz": 12.0, "highest_NQR_line_MHz": 3.61}, "Au": {"Vzz_1e21_V_per_m2": -3.47, "asymmetry": 0.0, "Vzz_axis": "along c", "isotope": "197Au", "quadrupole_coupling_size_MHz": 45.9, "highest_NQR_line_MHz": 23.0}, "Si": {"Vzz_1e21_V_per_m2": 0.61, "asymmetry": 0.8}}}, "structure": {"cell": {"a": 4.162, "c": 10.147}, "sites": [["Y", "2a", 0, 0, 0], ["Pd", "2c", 0, 0.5, 0.25], ["Au", "2d", 0, 0.5, 0.75], ["Si", "4e", 0, 0, 0.3868]], "relaxed_in": "r²SCAN", "starting_structure": "a calculated one from the Open Quantum Materials Database"}, "ground_state": {"method": "r²SCAN", "program": "our DFT code", "energy_above_hull_meV_per_atom": 0, "magnetic_order": "none"}, "notes_on_the_results": {"notes": ["By Löwdin's projections in our DFT code, Au's d orbitals hold 9.55 electrons, and dxy + dx²−y² − (dxz + dyz)/2 − dz² is +0.02, with z along the axis of Vzz. These counts move charge from anions to cations, so they compare only between sites with like neighbours, and to about 0.03 electron. A positive imbalance makes Vzz more positive, but uneven p orbitals, which aren't counted, often outweigh it.", "The gradient at Pd is what is left of large parts that cancel. In our repeats of gradients over 0.3 × 10²¹ V/m² that passed our other checks, our DFT code's and VASP's sizes differed by over a quarter at 3 of 36 sites of Pd.", "The gradient at Au is less sure than the known error says. Those of linear gold(I) were 11 to 38% too small, and those of square-planar gold(III) up to 1.9 mm/s off, most of all where the measured one is near zero.", "At Y, Pd and Si, a coarser mesh of k-points may change the gradient by up to a quarter, or by 0.04 × 10²¹ V/m² where it is small.", "Where the asymmetry is near 1, Vzz's sign and axis say little."]}, "run_times": {"this_property": ["Our DFT code, r²SCAN single point with electric field gradients (5 atoms, 4,608 k-points): 84 s on 4 vCPUs (Intel Xeon).", "Our DFT code, r²SCAN single point with electric field gradients on a coarser k-mesh as a check (5 atoms, 2,025 k-points): 25 s on 4 vCPUs (Intel Xeon).", "Our DFT code, r²SCAN single point (5 atoms, 972 k-points): 15 s on 4 vCPUs (AMD EPYC).", "Together these used 8.3 vCPU-minutes."]}}